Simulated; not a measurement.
{"property": "core-level binding energies and their shifts (XPS)", "surface": "fluorinated α-Al₂O₃(0001), with 15.3 bridging F per nm²", "species": "The face's own top atoms, with nothing added.", "structure_from": "r²SCAN+rVV10 in our DFT code relaxed it.", "series": ["Core levels of fluorinated crystalline oxides, changing the oxide", "Core levels of α-Al₂O₃(0001), changing how the surface is ended"], "slab": "The slab was cut from the bulk crystal, with 4 Al–O₃–Al layers, of which the lowest is held. Each outer Al and its three O were replaced by three F. Its back has the same ending, which is held too. Here its cell has 42 F, 42 Al and 42 O in all, on 1.37 nm².", "definition": "A binding energy is the energy that takes one electron out of that atom's core shell, with the other electrons relaxed and the nuclei held, as in the main line of an X-ray photoelectron spectrum (XPS). It counts from the clean face's vacuum level, with the substrate's own lines held where they are on the clean face, as spectra are aligned in practice. A measured spectrum counts from the sample's Fermi level, and so lies several eV lower, so it's the distances between the lines here, the substrate's included, that compare with one. A shift is this line less the other, so that a positive one is a higher binding energy. Its initial-state part is the change in the depth of the shell's Kohn–Sham level without a hole, and its final-state part is the rest, which is negative where the hole is better screened. Satellites, multiplets and vibrations are left out.", "method": "Plane-wave PAW DFT in VASP 6.6.1, in r²SCAN, HSE06 and PBEsol, all on that one structure, with a cutoff of 450 eV, real-space projectors, Gaussian smearing of 0.05 eV, the Γ point, and the Coulomb kernel cut off across the vacuum. The PAW files are F, Al_GW and O. Each energy is the difference of two self-consistent total energies, with and without the hole (ΔSCF). The hole is spherical and has no spin, and the rest of the core is frozen. The runs have no spin. The electron leaves the slab. Our own classical correction turns the thin slab, with a hole in every cell, into a thick solid with one hole. It treats the hole as a charge in a layered dielectric (after Komsa and Pasquarello, Phys. Rev. Lett. 110, 095505, 2013), whose permittivity is the slab's own answer to a field in r²SCAN. With a hole the bands' fillings are held, with few or no empty bands, so VASP's warnings of too few bands and of their order are expected. The energy is minimised until a step gains under 3 meV, or for at most 16 steps (twice, if those still gain over 30), in PBEsol from the ground state's orbitals, and then in each other functional from the last one's. That aims at the state which grows out of the ground state, though where the hole pulls an empty level down, electrons can drift into it. Charges are Bader's, from critic2, and count the hole's own. They're only a rough guide to a shift, since a hole makes its atom's basin swell, and the border between two atoms of one element moves easily. A bond here is a distance within about 0.4 Å of the sum of two covalent radii.", "scale": "The calculation gives only differences, so each functional is made to match one measured line of each element, which no shift depends on: F 1s at 694.31 eV in HF gas (as given by Beach, 1985); Al 2p3/2 at 72.7 eV from the Fermi level in aluminium (as given by Preobrajenski et al., 2021), with HSE06 made to match r²SCAN on AlCl3 gas instead; O 1s at 539.9 eV in H2O gas (as given by Ozaki et al., 2016). ", "known_errors": "Our lab check was on OH, water and small molecules on oxides, half of them on TiO₂. r²SCAN missed 14 measured shifts between two lines of one element in one sample by 0.30 eV on average, or 11% of their mean size (HSE06 by 0.31 eV and PBEsol by 0.29 eV), and by 1.1 at most, and had the right sign in 14 of the 14 of 0.2 eV or more. It missed 4 distances between lines of unlike elements by 0.34 eV on average, or 0.16% (HSE06 by 0.26 eV and PBEsol by 0.53 eV), and by 0.5 at most. That met our own marks. It had no case like this one, with such a species on this sort of substrate, so these values' errors may be larger. The scale of Al is set in a metallic crystal, and carries over to other materials less well. On such scales r²SCAN's binding energies of gases were off from measurements by -0.1 to +0.1 eV for Sn, -1.2 to -0.3 eV for Ti, -1.1 to -0.3 eV for Cr, +0.3 to +0.4 eV for Fe and +0.2 to +0.9 eV for Co (at most 0.3%), and no other element was tested. A distance between such a line and another element's has that error too, and shifts between like compounds should be surer. On the molecules by which we chose the PAW files, r²SCAN's shifts differed on average from those of all-electron PySCF, whose whole core relaxes, by 0.03 eV for F (3%; 8 molecules; 0.01 eV in the final-state part alone), 0.15 eV for Al (6%; 6 molecules; 0.09 eV in the final-state part alone) and 0.03 eV for O (2%; 8 molecules; 0.05 eV in the final-state part alone). In tests on a few insulators and semiconductors, a line moved by 0.03 eV on average and 0.16 at most with the holes twice as far apart, at the same coverage (21 holes, in PBEsol); by 0.03 eV on average and 0.10 at most with a thicker slab (9 holes, in PBEsol); by 0.01 eV on average and 0.08 at most with a finer k-mesh (15 holes, in PBEsol); by 0.03 eV on average and 0.13 at most with a cutoff of 600 eV and exact projectors (9 holes, in r²SCAN). Between our thin slabs of one compound, the distance of the substrate's own lines from each other varies by up to about 0.4 eV (0.7 in SrTiO₃). A line also depends on its structure: bonds 0.02 Å shorter moved one molecule's Hf 4f by 0.22 eV.", "substrate": {"about": "Its own lines are of a hole on one atom near the clean slab's middle, which is only 3 Å under its outermost atoms, moved by their initial-state shifts to the mean of that element's atoms there.", "binding_energy_eV": {"Al 2p3/2": {"r²SCAN": 81.38, "HSE06": 81.37, "PBEsol": 81.02}, "O 1s": {"r²SCAN": 538.25, "HSE06": 538.25, "PBEsol": 538.22}}, "electronic_permittivity_in_the_slab's_middle_in_r²SCAN": 2.9}, "lines": [{"line": "F 1s", "atom": "F1", "which_is": "F bonded to 2 Al", "atoms_like_it_with_itself": 21, "bond_lengths_ang": {"Al": [1.76, 1.84]}, "height_over_the_clean_face's_outermost_heavy_atom_ang": 0.0, "binding_energy_eV": {"r²SCAN": 693.02, "HSE06": 692.93, "PBEsol": 692.89}, "in_r²SCAN": {"bader_charge_without_and_with_the_hole_e": [-0.86, -0.03], "correction_for_the_hole's_images_already_included_eV": 2.05}}, {"line": "Al 2p3/2", "atom": "Al2", "which_is": "Al bonded to 3 F and 3 O", "atoms_like_it_with_itself": 14, "bond_lengths_ang": {"F": [1.76, 1.76, 1.76], "O": [1.92, 1.92, 1.92]}, "height_over_the_clean_face's_outermost_heavy_atom_ang": -0.8, "binding_energy_eV": {"r²SCAN": 81.78, "HSE06": 81.76, "PBEsol": 81.41}, "shifts": [{"from": "the substrate's own line", "eV": {"r²SCAN": 0.4, "HSE06": 0.39, "PBEsol": 0.39}, "initial-state_part_in_r²SCAN_eV": -0.04, "final-state_part_in_r²SCAN_eV": 0.44}], "in_r²SCAN": {"bader_charge_without_and_with_the_hole_e": [2.53, 3.06], "range_of_the_like_atoms'_initial-state_shifts_from_this_one_eV": [0.0, 0.26], "correction_for_the_hole's_images_already_included_eV": 1.97}}, {"line": "O 1s", "atom": "O3", "which_is": "O bonded to 4 Al", "atoms_like_it_with_itself": 21, "bond_lengths_ang": {"Al": [1.84, 1.88, 1.92, 2.0]}, "height_over_the_clean_face's_outermost_heavy_atom_ang": -2.1, "binding_energy_eV": {"r²SCAN": 538.25, "HSE06": 538.25, "PBEsol": 538.22}, "why_no_shift": "In this thin slab it's one of the atoms that set the substrate's own line.", "in_r²SCAN": {"bader_charge_without_and_with_the_hole_e": [-1.67, -0.95], "correction_for_the_hole's_images_already_included_eV": 1.89}}], "agreement_of_the_functionals": {"shifts_whose_sign_they_agree_on": 1, "shifts_whose_sign_they_disagree_on": 0, "their_mean_span": "0.01 eV, or 2% of the shifts' mean size"}, "structure": {"about": "In Å, with z along the outward normal. The atoms with lines are numbered, and the slab's nearest atoms follow.", "cell_ang": [[12.576, 0.0, 0.0], [-6.288, 10.891, 0.0], [0.0, 0.0, 17.0]], "atoms": ["F1 0.00 0.00 0.00", "Al2 0.13 5.82 -0.83", "O3 4.90 2.82 -2.07", "Al 1.03 1.16 -0.83", "F -0.90 4.67 0.00", "F 1.64 5.51 0.00", "F -0.36 7.29 0.00", "Al 6.42 2.19 -2.88", "Al 0.13 -1.44 -1.15", "Al 3.72 1.67 -1.15", "O 1.24 6.78 -2.07", "O -1.26 6.30 -2.07", "O 0.41 4.38 -2.07", "Al 4.62 4.27 -0.83", "Al 4.62 4.27 -3.43", "O 1.31 -0.29 -2.07", "F 3.59 3.11 0.00", "F -1.05 -2.27 0.00", "F 1.44 -2.04 0.00", "O 3.23 4.75 -2.07", "O 5.73 5.23 -2.07", "Al 0.13 5.82 -3.43", "O 6.14 3.63 -4.24", "O -0.36 1.64 -2.07", "F 6.14 3.95 0.00", "F 2.54 0.84 0.00", "F 0.54 2.62 0.00"]}, "run_times": ["the ground state of a slab in VASP, in PBEsol and then r²SCAN and then HSE06, with its answer to a field (126 atoms): 1,119 s on 16 vCPUs (AMD EPYC).", "a core hole of a slab in VASP, in PBEsol and then r²SCAN and then HSE06, 5 runs (126 atoms): 546 to 733 s each on 16 vCPUs (AMD EPYC, Intel Xeon)."]}